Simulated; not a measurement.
{"material": "amorphous SiO₂/largely crystalline HfO₂ with an oxide layer of 75% P and 25% In", "family": "dipole layers between amorphous silica and largely crystalline hafnia", "design": {"dopant": "P", "codopant": "In", "share": 25}, "added_cations_1e14_per_cm2": {"In": 1.81, "P": 5.44}, "method": "Learned potentials made this structure. NEP89 quenched the two films, and PET-MAD relaxed them, and then, with every mass set to 25 u, melted the middle of the stack at 5000 K, held it at 3200 K for 4.5 ps, cooled it to 1400 K in 9 ps and then to 100 K, and relaxed it. r²SCAN at 500 eV (PAW, Γ point, dipole correction) then relaxed it for up to 12 steps, towards 0.12 eV/Å. Atoms tagged 0 stayed where the potentials put them, and those tagged 2 moved as one body. The undoped stacks' and crystalline oxides' values were calculated beforehand in the DFT code, with the same PAW files. A threshold shift is the vacuum step of a blank, which is the same stack with a layer of HfO₂, less this stack's. In trials with P alone, no chain of bonds joined the silica to the hafnia in 3 of 16 cells. The shift of such a cell is that of two separate faces with the oxide between them, and not of a bonded gate stack.", "check_against_measurements": "This method missed its check: for six elements, differences between mean shifts were 0.32 V off, where 0.25 was allowed and predicting no change gives 0.44. That supports a large change's direction, and not its size. The other quantities are unchecked. No measured shift was compared for In. No measured shift was compared for P.", "limits": "There is no silicon channel, gate metal or fixed charge, and the layer was put at the interface by hand. The potentials have no explicit long-range electrostatics. PET-MAD's energies favour large dipoles more than r²SCAN's do, so it probably exaggerates differences between layers. The slab's free faces can set its gap. The melt's height is fixed by an assumed volume for each oxide, which the added thickness mostly repeats.", "note": "This is one small glass. Its step scatters from glass to glass by 0.6 to 1.2 V, depending on the layer, so only the mean of many is a prediction. A state's shares are as the DFT code divides it among the atoms, and another division would give other shares.", "zero_of_the_shifts": "The blank only adds HfO₂ to HfO₂, which should shift nothing, yet its vacuum step lies 0.26 ± 0.05 V from that of the stack with no layer, for an unknown cause. So the zero of these shifts is unsure by about that much, and those from the blank were mostly more negative than the measured ones.", "threshold_shift_of_all_cells_V": {"mean": -0.354, "standard_error": 0.098, "cells": 124, "mean_from_the_stack_with_no_layer": -0.081}, "r2SCAN": {"vacuum_step_hafnia_less_silica_eV": 1.385, "slab_gap_eV": 2.443, "highest_filled_state_shares": {"O": 0.96, "Si": 0.0, "Hf": 0.04, "P": 0.0, "In": 0.0}, "lowest_empty_state_shares": {"O": 0.62, "Si": 0.38, "Hf": 0.0, "P": 0.0, "In": 0.0}, "threshold_shift_V": -2.724, "largest_force_left_eV_per_angstrom": 0.409, "dopants": {"In": {"effective_coordination_number": 4.79, "oxygen_bond_angstrom": 2.112, "share_of_its_oxygens_on_Si": 0.25, "share_of_its_oxygens_on_Hf": 0.12}, "P": {"effective_coordination_number": 3.96, "oxygen_bond_angstrom": 1.533, "share_of_its_oxygens_on_Si": 0.12, "share_of_its_oxygens_on_Hf": 0.67}}, "Si_O_Si_bridges": 44, "oxygens_on_one_Si": 7, "O_O_bonds": 0}, "structure_from_the_learned_potentials": {"cell_angstrom": [10.5, 10.5, 30.0], "elements": "O Si O O O O Si O O O Si O O O Si O O Si O Si O Si O O O Si O Si Si O Si Si O O O O Si O O O O O Si O O O O O Si Si Si Si O O O O O O O O Si O O Si Si Si O O Si O Si O Hf O O O Hf Hf Hf O O O Hf Hf O O O Hf Hf O O Hf O O O O Hf O O Hf Hf Hf O O O O O O Hf O Hf O O O O O Hf O Hf Hf O Hf O Hf O O O O O O Hf O Hf O O O O O Hf Hf O O O O O O O O O O O O P O P P O O O O O In O P In P P O O O", "tags": "10101111011001011011101010001011110111000010000100101010010000010110110022222221112212211212111112211222112221112121212121212121221122121211121111111111111111111111111111", "positions_angstrom": [[2.254, 5.146, 13.787], [9.276, 6.598, 8.743], [1.12, 10.355, 10.048], [2.996, 5.014, 5.026], [7.035, 2.069, 11.19], [4.971, 9.202, 12.707], [10.275, 7.688, 12.603], [0.056, 0.504, 12.349], [1.563, 6.036, 6.757], [8.691, 6.244, 10.175], [10.356, 2.067, 12.699], [9.256, 2.443, 7.311], [2.486, 1.594, 8.751], [4.741, 8.081, 10.478], [8.118, 1.306, 7.2], [8.914, 0.294, 10.326], [3.777, 6.113, 11.887], [5.619, 5.34, 8.297], [3.625, 0.158, 11.065], [2.661, 0.254, 9.741], [8.816, 2.392, 13.051], [3.418, 9.474, 7.28], [1.192, 6.958, 12.268], [8.483, 7.932, 8.225], [1.886, 3.806, 16.089], [4.455, 5.193, 5.729], [5.246, 6.572, 5.367], [1.819, 4.564, 6.094], [4.896, 9.576, 11.133], [4.248, 5.209, 7.387], [1.953, 5.312, 15.424], [0.892, 3.705, 10.187], [4.736, 3.246, 15.469], [7.937, 4.432, 11.727], [0.328, 7.123, 8.69], [10.019, 8.661, 11.331], [10.276, 10.204, 10.982], [1.76, 4.778, 10.943], [0.644, 3.569, 8.598], [4.739, 2.2, 7.443], [10.146, 8.079, 6.316], [4.772, 8.794, 6.705], [7.998, 6.026, 11.629], [6.522, 4.073, 7.778], [7.016, 1.912, 6.166], [3.622, 9.763, 8.883], [6.17, 6.789, 7.825], [6.259, 10.217, 10.532], [5.922, 2.996, 6.687], [5.887, 7.631, 6.452], [7.382, 0.837, 10.18], [8.675, 8.676, 6.799], [0.849, 2.602, 13.775], [8.685, 10.321, 6.848], [0.124, 2.72, 11.119], [0.257, 4.085, 5.991], [2.465, 3.141, 6.615], [0.66, 6.212, 15.68], [2.119, 8.528, 7.134], [7.323, 1.287, 8.615], [10.026, 3.853, 7.444], [3.101, 0.407, 6.547], [5.366, 3.873, 5.427], [5.064, 6.587, 11.02], [0.922, 7.451, 7.196], [7.499, 3.048, 12.403], [6.373, 3.459, 13.524], [9.201, 5.213, 7.845], [2.266, 5.761, 12.315], [5.27, 5.448, 9.857], [3.167, 1.871, 7.295], [7.318, 8.254, 5.962], [9.761, 2.385, 23.444], [8.406, 9.389, 24.905], [3.155, 5.885, 24.914], [8.406, 5.884, 24.906], [9.774, 5.884, 23.437], [7.104, 4.132, 24.543], [9.774, 9.386, 23.436], [6.943, 7.946, 20.033], [8.352, 3.065, 18.639], [6.419, 0.272, 20.065], [1.859, 7.634, 24.544], [7.111, 7.635, 24.536], [7.009, 2.801, 21.04], [8.347, 0.649, 22.954], [5.956, 2.387, 24.972], [7.965, 1.036, 20.96], [8.704, 7.681, 20.712], [3.098, 4.127, 22.963], [5.944, 9.141, 17.322], [1.851, 0.637, 24.551], [5.279, 3.787, 18.542], [1.266, 5.984, 18.325], [5.85, 6.297, 17.231], [0.167, 4.226, 19.739], [4.367, 7.488, 16.843], [0.704, 2.385, 24.974], [5.626, 4.132, 23.159], [5.378, 4.041, 20.546], [8.788, 4.072, 20.672], [4.522, 5.885, 23.442], [0.378, 4.132, 23.161], [5.966, 5.89, 24.964], [10.026, 1.981, 17.093], [2.803, 1.349, 16.917], [3.11, 7.637, 22.96], [5.625, 0.639, 23.16], [4.509, 2.386, 23.451], [9.528, 2.342, 21.385], [5.601, 9.164, 19.324], [4.562, 5.8, 21.275], [5.967, 9.384, 24.966], [1.503, 1.018, 20.467], [5.636, 7.637, 23.148], [9.368, 9.561, 21.281], [7.104, 0.638, 24.543], [9.264, 0.824, 19.242], [4.521, 9.387, 23.444], [0.421, 9.958, 19.844], [3.147, 2.388, 24.932], [3.188, 7.424, 20.791], [8.348, 4.126, 22.955], [7.03, 4.881, 17.8], [0.714, 5.888, 24.968], [1.803, 8.852, 20.665], [3.155, 9.388, 24.916], [4.36, 9.314, 21.233], [0.378, 0.639, 23.16], [3.096, 0.649, 22.965], [10.276, 6.936, 17.388], [9.385, 5.908, 21.33], [1.853, 4.132, 24.55], [8.398, 2.387, 24.923], [7.118, 5.053, 19.898], [0.388, 7.636, 23.151], [4.33, 2.359, 21.244], [8.361, 7.637, 22.95], [3.324, 0.66, 20.859], [6.904, 10.326, 15.878], [9.934, 8.092, 19.163], [0.714, 9.382, 24.967], [8.728, 5.877, 17.649], [7.09, 3.952, 15.941], [6.76, 8.764, 14.451], [3.208, 9.266, 16.802], [4.063, 7.711, 18.969], [9.899, 8.664, 16.394], [7.708, 0.972, 17.39], [6.698, 1.652, 15.074], [6.503, 6.635, 11.787], [3.25, 5.869, 16.28], [10.078, 9.534, 15.156], [1.832, 5.907, 20.695], [2.777, 10.458, 17.617], [1.455, 4.997, 19.505], [8.798, 10.331, 14.981], [3.75, 0.116, 18.852], [1.333, 10.184, 18.058], [4.99, 10.303, 14.959], [10.314, 8.542, 13.956], [3.627, 3.688, 17.278], [2.645, 4.078, 19.157], [6.187, 3.072, 15.077], [1.084, 1.91, 15.711], [8.863, 1.74, 18.012], [5.258, 8.996, 14.222], [0.807, 10.411, 15.196], [4.442, 7.827, 14.757], [9.042, 6.644, 12.69]]}, "structure_after_r2SCAN": {"cell_angstrom": [10.5, 10.5, 30.0], "elements": "O Si O O O O Si O O O Si O O O Si O O Si O Si O Si O O O Si O Si Si O Si Si O O O O Si O O O O O Si O O O O O Si Si Si Si O O O O O O O O Si O O Si Si Si O O Si O Si O Hf O O O Hf Hf Hf O O O Hf Hf O O O Hf Hf O O Hf O O O O Hf O O Hf Hf Hf O O O O O O Hf O Hf O O O O O Hf O Hf Hf O Hf O Hf O O O O O O Hf O Hf O O O O O Hf Hf O O O O O O O O O O O O P O P P O O O O O In O P In P P O O O", "tags": "10101111011001011011101010001011110111000010000100101010010000010110110022222221112212211212111112211222112221112121212121212121221122121211121111111111111111111111111111", "positions_angstrom": [[2.713, 4.49, 13.433], [9.276, 6.598, 8.743], [1.113, 10.102, 9.917], [2.996, 5.014, 5.026], [7.595, 1.752, 11.221], [5.026, 9.259, 12.703], [10.536, 7.121, 12.402], [-0.122, 0.198, 12.195], [1.563, 6.036, 6.757], [8.605, 6.318, 10.132], [10.822, 1.722, 12.47], [9.256, 2.443, 7.311], [2.486, 1.594, 8.751], [4.838, 8.05, 10.467], [8.118, 1.306, 7.2], [8.912, -0.25, 10.078], [3.812, 6.099, 11.781], [5.619, 5.34, 8.297], [3.588, 0.08, 11.085], [2.619, 0.127, 9.793], [9.544, 2.656, 12.732], [3.418, 9.474, 7.28], [1.16, 6.075, 11.881], [8.483, 7.932, 8.225], [2.716, 3.126, 15.749], [4.455, 5.193, 5.729], [5.246, 6.572, 5.367], [1.819, 4.564, 6.094], [4.929, 9.544, 11.133], [4.248, 5.209, 7.387], [2.65, 4.642, 15.104], [1.487, 3.12, 9.875], [5.58, 2.452, 15.37], [7.952, 4.282, 11.404], [0.328, 7.123, 8.69], [10.298, 8.259, 11.251], [10.271, 9.813, 10.871], [2.407, 4.171, 10.64], [0.644, 3.569, 8.598], [4.739, 2.2, 7.443], [10.146, 8.079, 6.316], [4.772, 8.794, 6.705], [8.028, 5.876, 11.574], [6.522, 4.073, 7.778], [7.016, 1.912, 6.166], [3.622, 9.763, 8.883], [6.17, 6.789, 7.825], [6.211, 10.235, 10.438], [5.922, 2.996, 6.687], [5.887, 7.631, 6.452], [7.523, 0.615, 10.104], [8.675, 8.676, 6.799], [1.477, 1.877, 13.49], [8.685, 10.321, 6.848], [0.802, 2.132, 10.878], [0.257, 4.085, 5.991], [2.465, 3.141, 6.615], [1.323, 5.467, 15.418], [2.119, 8.528, 7.134], [7.323, 1.287, 8.615], [10.026, 3.853, 7.444], [3.101, 0.407, 6.547], [5.366, 3.873, 5.427], [5.142, 6.549, 11.021], [0.922, 7.451, 7.196], [8.034, 2.919, 12.245], [7.021, 3.17, 13.48], [9.201, 5.213, 7.845], [2.507, 5.195, 12.026], [5.32, 5.418, 9.845], [3.167, 1.871, 7.295], [7.318, 8.254, 5.962], [10.648, 1.644, 23.089], [9.293, 8.648, 24.549], [4.042, 5.144, 24.559], [9.292, 5.144, 24.551], [10.66, 5.143, 23.082], [7.991, 3.392, 24.188], [10.66, 8.646, 23.08], [7.852, 7.193, 19.616], [9.222, 2.425, 18.356], [7.309, -0.454, 19.63], [2.746, 6.894, 24.189], [7.997, 6.895, 24.18], [7.854, 2.043, 20.72], [9.234, -0.092, 22.599], [6.843, 1.646, 24.617], [8.799, 0.302, 20.633], [9.587, 6.952, 20.374], [3.984, 3.387, 22.608], [6.814, 8.422, 16.934], [2.738, -0.104, 24.196], [6.104, 3.106, 18.254], [2.124, 5.204, 17.972], [6.622, 5.582, 16.822], [1.057, 3.491, 19.466], [5.155, 6.818, 16.476], [1.59, 1.644, 24.618], [6.513, 3.392, 22.804], [6.203, 3.291, 20.281], [9.638, 3.34, 20.369], [5.408, 5.145, 23.086], [1.264, 3.392, 22.806], [6.852, 5.15, 24.609], [10.779, 1.323, 16.712], [3.582, 0.673, 16.605], [3.997, 6.897, 22.605], [6.512, -0.102, 22.804], [5.396, 1.646, 23.096], [10.38, 1.583, 21.015], [6.505, 8.421, 18.969], [5.402, 5.106, 20.924], [6.854, 8.643, 24.61], [2.356, 0.398, 20.107], [6.523, 6.896, 22.792], [10.227, 8.848, 20.934], [7.991, -0.103, 24.188], [10.059, 0.114, 18.844], [5.408, 8.646, 23.088], [1.283, 9.317, 19.562], [4.034, 1.647, 24.577], [4.098, 6.734, 20.45], [9.235, 3.386, 22.6], [7.808, 4.257, 17.588], [1.601, 5.148, 24.613], [2.786, 8.323, 20.354], [4.042, 8.648, 24.56], [5.315, 8.546, 20.854], [1.264, -0.101, 22.805], [3.983, -0.092, 22.61], [11.107, 6.225, 17.171], [10.261, 5.183, 20.975], [2.739, 3.392, 24.195], [9.284, 1.646, 24.568], [7.925, 4.327, 19.663], [1.275, 6.895, 22.796], [5.187, 1.58, 20.892], [9.248, 6.897, 22.595], [4.133, -0.114, 20.522], [7.66, 9.779, 15.6], [10.91, 7.385, 18.907], [1.6, 8.642, 24.612], [9.519, 5.257, 17.515], [7.957, 3.2, 15.818], [7.29, 8.671, 13.759], [3.939, 8.554, 16.507], [4.91, 7.001, 18.589], [10.844, 7.978, 16.19], [8.431, 0.456, 17.05], [7.577, 1.075, 14.568], [6.556, 6.513, 11.808], [3.992, 5.283, 15.801], [10.878, 8.826, 14.941], [2.674, 5.272, 20.343], [3.569, 9.779, 17.307], [2.311, 4.291, 19.21], [9.536, 9.52, 14.821], [4.588, -0.579, 18.494], [2.12, 9.548, 17.747], [5.634, 9.889, 15.015], [11.063, 7.828, 13.729], [4.404, 2.96, 17.028], [3.528, 3.388, 18.898], [7.013, 2.444, 14.9], [1.879, 1.232, 15.412], [9.662, 1.104, 17.689], [5.778, 8.766, 13.998], [1.556, 9.757, 14.831], [5.204, 7.432, 14.432], [9.145, 6.34, 12.643]]}, "run_times": ["melt and quench of 2 cells with the learned potential PET-MAD, 64 runs (170 atoms): 2,141 to 4,055 s each on 4 vCPUs (AMD EPYC, Intel Xeon).", "r²SCAN relaxation, 128 runs (170 atoms): 120 to 1,456 s each on 16 vCPUs (AMD EPYC, Intel Xeon).", "HSE06 single point, 4 runs (170 atoms): 403 to 1,291 s each on 16 vCPUs (AMD EPYC, Intel Xeon)."]}